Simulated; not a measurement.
{"formula": "Li6B4O9", "space_group": "P2_1/c", "property": "spin–orbit splittings at the band edges", "method": {"name": "r²SCAN with spin–orbit coupling", "program": "dft", "known_error": "In our tests on 11 semiconductors with no atom heavier than tellurium, r²SCAN's split-off energies were typically 5% under the measured ones (in Carrier and Wei, arXiv:cond-mat/0403409), while its gaps are usually too narrow, and its spin splittings have had only one test against measurement (Sakano et al., arXiv:1205.3005)."}, "notes": ["The bands, and so the gap, were made self-consistent with spin–orbit coupling, with no atom moved.", "The crystal has an inversion, which with time reversal keeps every level twofold, so no band's spins are split.", "Coordinates of k are in the reciprocal axes of the conventional cell.", "The remaining notes are on the crystal's structure and ground state.", "The gap in r²SCAN is typically 20 to 30% too narrow, by our tests."], "structure": {"cell": {"a": 3.301, "b": 23.332, "c": 9.555, "beta": 107.09}, "sites": [["Li", "4e", 0.1284, 0.2065, 0.3026], ["Li", "4e", 0.129, 0.5575, 0.4592], ["Li", "4e", 0.248, 0.0417, 0.4895], ["Li", "4e", 0.305, 0.7038, 0.6487], ["Li", "4e", 0.3526, 0.143, 0.0226], ["Li", "4e", 0.3644, 0.6199, 0.1815], ["B", "4e", 0.3756, 0.1479, 0.5645], ["B", "4e", 0.369, 0.586, 0.7028], ["B", "4e", 0.4218, 0.2429, 0.083], ["B", "4e", 0.496, 0.0234, 0.2376], ["O", "4e", 0.2166, 0.1405, 0.4208], ["O", "4e", 0.244, 0.6242, 0.5942], ["O", "4e", 0.2673, 0.2316, 0.9387], ["O", "4e", 0.3151, 0.5281, 0.6627], ["O", "4e", 0.3378, 0.5263, 0.1171], ["O", "4e", 0.446, 0.0979, 0.6505], ["O", "4e", 0.4632, 0.0692, 0.1456], ["O", "4e", 0.4826, 0.1995, 0.6383], ["O", "4e", 0.4684, 0.7015, 0.3125]], "relaxed_in": "r²SCAN", "starting_structure": "a measured one from the Crystallography Open Database"}, "values": {"r²SCAN_gap_without_the_coupling_eV": 5.66, "r²SCAN_gap_with_the_coupling_eV": 5.66, "valence_top_at": "zone-boundary point k = (0, 0, 0.5)", "conduction_bottom_at": "Γ", "valence_spin_splitting_meV": 0, "valence_spin_splitting_coefficient_α_eV_Å": 0, "conduction_spin_splitting_meV": 0, "conduction_spin_splitting_coefficient_α_eV_Å": 0}, "ground_state": {"method": "r²SCAN", "program": "dft", "energy_above_hull_meV_per_atom": 8, "magnetic_order": "none"}, "notes_on_the_results": {"notes": ["Without the coupling, neither edge is a threefold level that lies clear of the other bands, so no split-off energy is given."]}, "run_times": {"this_property": ["r²SCAN+SOC single point with band energies (76 atoms, 21 k-points, with a search for the band edges over many further k-points): 47 s on 16 vCPUs (AMD EPYC)."]}}